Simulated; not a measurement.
{"formula": "LaRh2P2", "space_group": "P4/nmm", "property": "relaxed structure and formation energy", "method": {"name": "r²SCAN", "program": "dft", "known_error": "On compounds other than oxides and halides in our tests, it missed measured formation enthalpies by 0.06 eV per atom and volumes by 1.6% on average. Its competing phases and elements may have used any of our builds. Put on one zero, their energies agreed within 0.13 meV per atom in nine of ten, but about one magnetic run in fifty ended in another state."}, "notes": ["A learned potential took the relaxation's first steps, and DFT finished it. No distortion of lower symmetry was looked for, except any that an order of spins or orbitals brings, so the crystal may be unstable against one.", "The hull is built from a list of measured and predicted phases of these elements, in the same method. Most of those were relaxed by a learned potential and then loosely by DFT, which in a few left the potential's cell as it was.", "In our tests the cohesive energies of 22 transition metals missed by 0.4 eV per atom on average, and a compound carries its elements' errors in proportion.", "The states at the Fermi level are averaged over about 0.1 eV.", "A label such as Rh1 counts that element's sites, in the structure's order.", "The formation energy is relative to double hcp La, fcc Rh and black P (measured enthalpies usually start from red P or else from white P, which lies higher)."], "values": {"formation_energy_eV_per_atom": -1.234, "energy_above_hull_meV_per_atom": 2, "cohesive_energy_eV_per_atom": 5.55, "band_gap_eV": 0.0, "states_at_fermi_level_per_eV_per_atom": 0.5, "unenhanced_sommerfeld_coefficient_mJ_per_K2_per_mol_of_atoms": 1.19, "density_g_per_cm3": 7.96, "volume_Å3_per_atom": 16.96, "magnetic_order": "none", "dimensions_of_bonding": 3, "is_polar": false, "nearest_neighbours_Å": {"Rh–P": 2.35, "La–P": 3.13}, "neighbours": {"La": "8 P (4 at 3.13 and 4 at 3.19 Å) and 9 Rh (4 at 3.23, 4 at 3.25 and 1 at 3.38 Å) [1 more P at 3.79 Å]", "Rh1": "4 P at 2.48 Å, 4 Rh at 2.97 Å and 4 La at 3.25 Å [RhP₄ tetrahedron, angles 106 to 116°]", "Rh2": "5 P (4 at 2.35 and 1 at 2.44 Å) and 5 La (4 at 3.23 and 1 at 3.38 Å) [distorted RhP₅ square pyramid]", "P1": "4 Rh at 2.35 Å and 4 La at 3.13 Å", "P2": "5 Rh (1 at 2.44 and 4 at 2.48 Å) and 4 La at 3.19 Å"}, "lowest_mixture_of_other_formulas": [{"formula": "Rh2P", "space_group": "Fm-3m", "share_of_atoms": 0.6, "formation_energy_eV_per_atom": -0.844, "structure_is_from": "the Materials Project"}, {"formula": "LaP", "space_group": "Fm-3m", "share_of_atoms": 0.4, "formation_energy_eV_per_atom": -1.823, "structure_is_from": "the Materials Project"}], "energy_above_that_mixture_meV_per_atom": 2}, "structure": {"origin_choice": 2, "cell": {"a": 4.201, "c": 9.608}, "sites": [["La", "2c", 0.25, 0.25, 0.2581], ["Rh", "2a", 0.75, 0.25, 0], ["Rh", "2c", 0.25, 0.25, 0.6093], ["P", "2b", 0.75, 0.25, 0.5], ["P", "2c", 0.25, 0.25, 0.8632]], "relaxed_in": "r²SCAN", "before_relaxation": {"source": "a calculated one from the Materials Project", "space_group": "P4/nmm", "origin_choice": 2, "cell": {"a": 4.198, "c": 9.616}, "sites": [["La", "2c", 0.25, 0.25, 0.2573], ["Rh", "2a", 0.75, 0.25, 0], ["Rh", "2c", 0.25, 0.25, 0.6097], ["P", "2b", 0.75, 0.25, 0.5], ["P", "2c", 0.25, 0.25, 0.8624]]}}, "notes_on_the_results": {"notes": ["Through its 8 P, La shares faces with 4 La and 5 Rh, edges with 4 La and 4 Rh, and corners with 4 La and 12 Rh. Through its 4 P, Rh1 shares edges with 4 La and 4 Rh, and corners with 8 La and 8 Rh (Rh–P–Rh 116 to 122°). Through its 5 P, Rh2 shares faces with 5 La, edges with 4 Rh, and corners with 4 La and 8 Rh (Rh–P–Rh 122 to 127°).", "Another structure of this formula, one built by analogy with a form of CaIr₂P₂, in space group P3_221, lies 5 meV per atom above the crystal, which counts as a tie, and its volume is about 9% larger.", "The relaxed crystal is itself among the listed phases, one from the Materials Project, and the Materials Project or the COD lists a sample in its space group.", "No lower state came from starting with parallel or opposed spins. The first, coarse run had moments, which died in the relaxation."]}, "run_times": {"relaxation_and_ground_state": ["r²SCAN single point, 10 runs: from 5 s (10 atoms, 196 k-points, light settings) to 36 s (20 atoms, 98 k-points, spin-polarised, light settings) on 4 vCPUs (AMD EPYC), summing to 2.3 min.", "r²SCAN single point, 2 runs (20 atoms, spin-polarised, light settings): 14 s (100 k-points) and 17 s (108 k-points) on 16 vCPUs (AMD EPYC).", "r²SCAN relaxation, 2 runs (10 atoms, 256 k-points, spin-polarised, 6 steps): 18 to 21 s each on 16 vCPUs (AMD EPYC).", "r²SCAN single point with band energies (10 atoms, 256 k-points, bands at 144 k-points): 9 s on 16 vCPUs (AMD EPYC).", "Together these used 30 vCPU-minutes."]}}